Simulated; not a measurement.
{"property": "core-level binding energies and their shifts (XPS)", "surface": "bare Ge(100), with buckled dimers (p(2×2))", "species": "CO (carbon monoxide), adsorbed whole. Its C is bonded to 1 Ge of the surface.", "structure_from": "r²SCAN+rVV10 in our DFT code relaxed it, after a search with a learned potential. It's the lowest structure found in which the adsorbate stays whole, and its reactions, which may lead lower, weren't searched for. In that functional it lies at -0.75 eV from the clean slab and the free adsorbate.", "series": ["Core levels after adsorption of light diatomic gases on bare Ge(100), with buckled dimers (p(2×2)), changing the molecule", "Core levels after adsorption of CO on the bare (100) faces of group IV, changing the crystal", "Core levels after adsorption of CO on Ge(100), changing how the surface is ended"], "slab": "The slab was cut from the bulk crystal, with 7 atomic layers and an H-capped back. The lowest 2 layers and their H are held. Here its cell has 56 Ge, 16 H, C and O in all, on 1.28 nm², which makes 0.78 of the added species per nm². The p(2×2) buckling stands in for the real face's closely related c(4×2).", "definition": "A binding energy is the energy that takes one electron out of that atom's core shell, with the other electrons relaxed and the nuclei held, as in the main line of an X-ray photoelectron spectrum (XPS). It counts from the clean face's vacuum level, with the substrate's own lines held where they are on the clean face, as spectra are aligned in practice. A measured spectrum counts from the sample's Fermi level, and so lies several eV lower, so it's the distances between the lines here, the substrate's included, that compare with one. A shift is this line less the other, so that a positive one is a higher binding energy. Its initial-state part is the change in the depth of the shell's Kohn–Sham level without a hole, and its final-state part is the rest, which is negative where the hole is better screened. Satellites, multiplets and vibrations are left out.", "method": "Plane-wave PAW DFT in VASP 6.6.1, in r²SCAN, HSE06 and PBEsol, all on that one structure, with a cutoff of 450 eV, real-space projectors, Gaussian smearing of 0.05 eV, a shifted 2×2 mesh, and the Coulomb kernel cut off across the vacuum. The PAW files are Ge_d, H, C and O. Each energy is the difference of two self-consistent total energies, with and without the hole (ΔSCF). The hole is spherical and has no spin, and the rest of the core is frozen. The runs have no spin. The electron leaves the slab. Our own classical correction turns the thin slab, with a hole in every cell, into a thick solid with one hole. It treats the hole as a charge in a layered dielectric (after Komsa and Pasquarello, Phys. Rev. Lett. 110, 095505, 2013), whose permittivity is the slab's own answer to a field in r²SCAN. With a hole the bands' fillings are held, with few or no empty bands, so VASP's warnings of too few bands and of their order are expected. The energy is minimised until a step gains under 3 meV, or for at most 16 steps (twice, if those still gain over 30), in PBEsol from the ground state's orbitals, and then in each other functional from the last one's. That aims at the state which grows out of the ground state, though where the hole pulls an empty level down, electrons can drift into it. Ge's 3d shell is in the valence, so a hole in its 3p shell stands in for one in 3d. HSE06 took one point of that mesh, plus r²SCAN's change from there to the whole mesh. Charges are Bader's, from critic2, and count the hole's own. They're only a rough guide to a shift, since a hole makes its atom's basin swell, and the border between two atoms of one element moves easily. So a species' gain of Bader electrons overstates what the hole draws from the slab, most of all where its atom is bonded to the surface. A bond here is a distance within about 0.4 Å of the sum of two covalent radii.", "scale": "The calculation gives only differences, so each functional is made to match one measured line of each element, which no shift depends on: C 1s at 290.84 eV in CH4 gas (as given by Wang and Chong, 2025); O 1s at 539.9 eV in H2O gas (as given by Ozaki et al., 2016); Ge 3d5/2 at 36.85 eV in GeH4 gas (our estimate from the unresolved doublet's 36.9 eV in Perry and Jolly, 1973, on a later calibration).", "known_errors": "Our lab check was on bare and ended faces of Si, Ge, diamond and SiC, small organic molecules on Si and Ge, and bare III–V faces. r²SCAN missed 31 measured shifts between two lines of one element in one sample by 0.12 eV on average, or 25% of their mean size (HSE06 by 0.12 eV and PBEsol by 0.14 eV), and by 0.6 at most, and had the right sign in 24 of the 25 of 0.2 eV or more. It missed 6 distances between lines of unlike elements by 0.17 eV on average, or 0.06% (HSE06 by 0.16 eV and PBEsol by 0.24 eV), and by 0.3 at most. In a change of those from one species or surface to another it missed by 0.23 eV, or 25% of the changes' mean size. That met our own marks. On the molecules by which we chose the PAW files, r²SCAN's shifts differed on average from those of all-electron PySCF, whose whole core relaxes, by 0.05 eV for C (1%; 10 molecules; 0.03 eV in the final-state part alone), 0.03 eV for O (2%; 8 molecules; 0.05 eV in the final-state part alone) and 0.04 eV for Ge (1%; 5 molecules; 0.10 eV in the final-state part alone). In tests on a few insulators and semiconductors, a line moved by 0.03 eV on average and 0.16 at most with the holes twice as far apart, at the same coverage (21 holes, in PBEsol); by 0.03 eV on average and 0.10 at most with a thicker slab (9 holes, in PBEsol); by 0.01 eV on average and 0.08 at most with a finer k-mesh (15 holes, in PBEsol); by 0.03 eV on average and 0.13 at most with a cutoff of 600 eV and exact projectors (9 holes, in r²SCAN). No shift of a surface species from a free molecule was checked against measurements, and such a one also has the error of the face's vacuum level. The lines are for this coverage, and include the field of the species in the other cells. In three PBEsol tests outside metals, a quarter of the coverage moved a line by 0.14 to 0.37 eV, or 14 to 27% of the species' change to the vacuum level. A line also depends on its structure: bonds 0.02 Å shorter moved one molecule's Hf 4f by 0.22 eV.", "substrate": {"about": "Its own lines are of a hole on one atom near the clean slab's middle, which is only 4 Å under its outermost atoms, moved by their initial-state shifts to the mean of that element's atoms there.", "binding_energy_eV": {"Ge 3d5/2": {"r²SCAN": 33.8, "HSE06": 33.82, "PBEsol": 33.82}}, "standard_deviation_of_those_atoms'_levels_in_r²SCAN_eV": {"Ge": 0.07}, "electronic_permittivity_in_the_slab's_middle_in_r²SCAN": 15.3, "change_of_the_vacuum_level_from_the_clean_face's_in_r²SCAN_eV": -0.07}, "lines": [{"line": "C 1s", "atom": "C1", "which_is": "C in CO, bonded to O, and to Ge of the surface", "atoms_like_it_with_itself": 1, "bond_lengths_ang": {"O": [1.14], "surface Ge": [1.96]}, "height_over_the_clean_face's_outermost_heavy_atom_ang": 1.0, "doubt": "Its energy was slow to settle, probably as electrons drifted into a level that the hole pulls down. So every functional's value may include some or all of that transfer, and a measured line may be split, or lie higher. ", "binding_energy_eV": {"r²SCAN": 291.51, "HSE06": 291.99, "PBEsol": 291.4}, "shifts": [{"from": "free CO's C bonded to O", "eV": {"r²SCAN": -4.83, "HSE06": -4.52, "PBEsol": -4.99}, "initial-state_part_in_r²SCAN_eV": 1.48, "final-state_part_in_r²SCAN_eV": -6.31}], "in_r²SCAN": {"bader_charge_without_and_with_the_hole_e": [0.91, 0.26], "species'_gain_of_bader_electrons_with_the_hole": 1.02, "correction_for_the_hole's_images_already_included_eV": 2.11}}, {"line": "O 1s", "atom": "O2", "which_is": "O in CO, bonded to C", "atoms_like_it_with_itself": 1, "bond_lengths_ang": {"C": [1.14]}, "height_over_the_clean_face's_outermost_heavy_atom_ang": 2.0, "doubt": "Its energy was slow to settle, probably as electrons drifted into a level that the hole pulls down. So every functional's value may include some or all of that transfer, and a measured line may be split, or lie higher. ", "binding_energy_eV": {"r²SCAN": 538.31, "HSE06": 538.43, "PBEsol": 538.14}, "shifts": [{"from": "free CO's O bonded to C", "eV": {"r²SCAN": -4.35, "HSE06": -4.17, "PBEsol": -4.6}, "initial-state_part_in_r²SCAN_eV": 0.74, "final-state_part_in_r²SCAN_eV": -5.09}], "in_r²SCAN": {"bader_charge_without_and_with_the_hole_e": [-1.09, -0.69], "species'_gain_of_bader_electrons_with_the_hole": 0.89, "correction_for_the_hole's_images_already_included_eV": 2.22}}, {"line": "Ge 3d5/2", "atom": "Ge3", "which_is": "surface Ge bonded to 3 Ge, and to C of the species", "atoms_like_it_with_itself": 1, "bond_lengths_ang": {"Ge": [2.5, 2.5, 2.6], "species C": [1.96]}, "height_over_the_clean_face's_outermost_heavy_atom_ang": -0.7, "binding_energy_eV": {"r²SCAN": 34.32, "HSE06": 34.37, "PBEsol": 34.29}, "shifts": [{"from": "the substrate's own line", "eV": {"r²SCAN": 0.52, "HSE06": 0.54, "PBEsol": 0.47}, "initial-state_part_in_r²SCAN_eV": 0.29, "final-state_part_in_r²SCAN_eV": 0.23}], "in_r²SCAN": {"bader_charge_without_and_with_the_hole_e": [0.2, 0.1], "correction_for_the_hole's_images_already_included_eV": 2.15}}], "agreement_of_the_functionals": {"shifts_whose_sign_they_agree_on": 3, "shifts_whose_sign_they_disagree_on": 0, "their_mean_span": "0.32 eV, or 10% of the shifts' mean size"}, "clean_face's_top_atoms'_binding_energies_in_r²SCAN_eV": ["Ge bonded to 3 Ge, 0.0 Å deep: 33.29", "Ge bonded to 4 Ge, 1.6 Å deep: 33.65", "Ge bonded to 3 Ge, 0.8 Å deep: 33.86"], "structure": {"about": "In Å, with z along the outward normal. The atoms with lines are numbered, and the rest of the species and the slab's nearest atoms follow.", "cell_ang": [[11.313, 0.0, 0.0], [0.0, 11.313, 0.0], [0.0, 0.0, 22.0]], "atoms": ["C1 0.00 0.00 0.00", "O2 0.44 -0.44 0.95", "Ge3 -0.70 0.70 -1.70", "Ge -1.67 -1.39 -2.67", "Ge 1.38 1.67 -2.68", "Ge -2.47 2.46 -0.97", "Ge -2.90 0.06 -4.23", "Ge -0.06 2.90 -4.23"]}, "run_times": ["the ground state of a slab in VASP, in PBEsol and then r²SCAN, with its answer to a field (74 atoms): 752 s on 16 vCPUs (AMD EPYC).", "the ground state of a slab in VASP, in PBEsol and then r²SCAN and then HSE06 (74 atoms): 2,423 s on 16 vCPUs (AMD EPYC).", "a core hole of a slab in VASP, in PBEsol and then r²SCAN, 3 runs (74 atoms): 392 to 1,147 s each on 16 vCPUs (AMD EPYC).", "a core hole of a slab in VASP, in PBEsol and then r²SCAN and then HSE06, 3 runs (74 atoms): 1,395 to 1,997 s each on 16 vCPUs (AMD EPYC, Intel Xeon).", "a core hole of a slab in VASP, in r²SCAN (74 atoms): 864 s on 16 vCPUs (Intel Xeon).", "a core hole of a slab in VASP, in r²SCAN and then HSE06 (74 atoms): 2,551 s on 16 vCPUs (AMD EPYC)."]}